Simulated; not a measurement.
{"formula": "Sr2LaNpO6", "space_group": "P2_1/c", "property": "Bader charges", "method": {"name": "r²SCAN+U (U = 1 eV on Np), with Bader's analysis of the density", "program": "our DFT code", "known_error": "In our tests on over 100 crystals, our DFT code's and VASP's mean charges of an element differed by 0.01 e in the median, and by about 0.3 e at most, in perchlorates, where our DFT code's match a calculation with all the electrons."}, "notes": ["A Bader charge is not an oxidation state: in a salt it's usually smaller, and in an alloy it also counts how the atoms share the space.", "Our own script averages the atoms' charges, and gives any maximum of the density on a bond between two like atoms of a non-metal or metalloid to those atoms.", "The values leave out spin–orbit coupling.", "The remaining notes are on the crystal's structure and ground state.", "The ground state's moments on neptunium are the spins alone, without the orbital moments that spin–orbit coupling brings. The real moments on neptunium, and their order, may be quite different, or they may vanish.", "With spin–orbit coupling a gap in r²SCAN+U is usually too narrow, so it needn't be nearer the real one than the gap without.", "r²SCAN+U can choose the wrong magnetic order, or give one to a crystal that really has none."], "caution": "The crystal's structure or ground state is in some doubt; see the notes after the results.", "structure": {"cell": {"a": 6.041, "b": 6.223, "c": 10.527, "beta": 124.78}, "sites": [["Sr", "4e", 0.2586, 0.0486, 0.7466], ["La", "2a", 0, 0, 0], ["Np", "2d", 0.5, 0, 0.5], ["O", "4e", 0.15, 0.0548, 0.2653], ["O", "4e", 0.2632, 0.6811, 0.0518], ["O", "4e", 0.3846, 0.2151, 0.0684]], "relaxed_in": "r²SCAN+U (U = 1 eV on Np)", "starting_structure": "a calculated one from the Alexandria database"}, "values": {"mean_charges_e": {"Sr": 1.61, "La": 2.11, "Np": 2.65, "O": -1.33}, "mean_basin_volumes_Å3": {"Sr": 17.3, "La": 18.6, "Np": 15.1, "O": 15.7}}, "ground_state": {"method": "r²SCAN+U", "program": "our DFT code", "energy_above_hull_meV_per_atom": 28, "magnetic_order": "antiferromagnetic", "kind_of_order_is_decided_in_this_method": false}, "notes_on_the_results": {"notes": ["The remaining notes are on the crystal's structure and ground state.", "The magnetic order is undecided, since the lowest states are too close to rank with confidence.", "The gap depends on the order: in r²SCAN+U and on the same k-points, another state, with a net moment of 2.0 μB per formula unit, has a gap that is 0.16 eV narrower.", "The ground state's band edges weren't searched for again with spin–orbit coupling, so its gap with that may be too wide."]}, "run_times": {"this_property": ["Our DFT code, r²SCAN+U single point with Bader charges (40 atoms, 54 k-points, spin-polarised): 1.8 min on 16 vCPUs (Intel Xeon)."]}}